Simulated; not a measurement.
{"formula": "Ti5TaIn2", "space_group": "I4/mmm", "property": "magnetocrystalline anisotropy and orbital moments", "method": {"name": "r²SCAN with spin–orbit coupling, in the projected form, by second variation, summed by tetrahedra, without the spins' canting", "program": "dft", "known_error": "On 20 ferromagnetic metals in our tests, given their measured structures and orders, it had the measured easy direction for 16 and the anisotropy constant within a factor of two for 10, but another order can reverse its sign. r²SCAN has no unique form for spins that can tilt. On 60 random magnets with small cells, in the DFT code but with smearing, older PAW data and coarser k-meshes, the spin–orbit part in its multicollinear form, which we trust less, differed from the projected form's by a median of 21%, and had the other sign for 6."}, "notes": ["With so heavy an element, second variation can be a third off a self-consistent result.", "The anisotropy is for 0 K, and includes the dipolar energy. We haven't tested the orbital moments against measurements.", "The remaining notes are on the crystal's structure and ground state.", "r²SCAN can give a metal moments that are too large, or that the real one lacks, and can choose the wrong order."], "structure": {"cell": {"a": 4.74, "c": 13.028}, "sites": [["Ti", "2a", 0, 0, 0], ["Ti", "8g", 0, 0.5, 0.1155], ["Ta", "2b", 0, 0, 0.5], ["In", "4e", 0, 0, 0.2504]], "relaxed_in": "r²SCAN", "starting_structure": "a calculated one from the Alexandria database"}, "values": {"anisotropy_constant_MJ_per_m3": 0.58, "anisotropy_energy_meV_per_magnetic_atom": 0.53, "easy_axis": "c", "direction_is_clear_of_the_k_point_error": true, "orbital_moments_μB": {"spins along c": {"Ti1": -0.005, "Ti2": -0.011, "Ta": -0.009}, "spins along a": {"Ti1": -0.019, "Ti2": -0.005, "Ta": -0.015}}}, "ground_state": {"method": "r²SCAN", "program": "dft", "energy_above_hull_meV_per_atom": 20, "magnetic_order": "antiferromagnetic"}, "notes_on_the_results": {"notes": ["In the calculated order, spins are parallel out to 6.70 Å, and opposed in all of the Ti1–Ti1 pairs at 7.33 Å and in none at 9.48 Å. That leaves out the Ti atoms with smaller moments. An element's sites are numbered as they come in the structure. The real crystal's pattern can be another.", "Spin–orbit coupling is added to the collinear state by second variation. In r²SCAN the spin moments within atomic spheres are Ti1 ±1.04, Ti2 ±0.34, Ta ±0.23 μB. The magnetic atoms are taken to be those of Ti1.", "The easy axis is c. Spins at right angles to it, along a, cost 0.53 meV per magnetic atom more, so K = 0.58 MJ/m³, to within about 0.16 from the k-points and how they are summed.", "In meV per magnetic atom, the energy along a less that along c is made of +0.261 from spin–orbit coupling in second variation with smearing, +0.284 from removing the smearing and −0.017 from the dipolar fields between the atoms (without a sample's shape). Half the change in each element's spin–orbit energy is Ti −0.030, Ta +0.259, In +0.062. That splits what two elements cause together equally between them, and would add up to the first part if second order were exact. The shares leave out what removing the smearing adds, so they are at best a rough guide to which element causes the anisotropy.", "Orbital moments are means over a site's atoms, projected on orthogonalised (Löwdin) atomic orbitals, in second variation, and positive where parallel to the atom's spin.", "The dipolar part is summed over the spin density of the run without spin–orbit coupling. It leaves out each atom's field on itself, taking an atom to be all the points that lie nearest to it.", "In its projected form, r²SCAN sees the spin density only along the direction that is being tested, so a tilt of the spins away from that direction has no exchange field. Symmetry lets the spins cant when they lie along some of these directions. The projected form leaves out the energy of that canting, which can exceed the whole anisotropy, and reverse its sign.", "The finest k-mesh has 3,456 points. The directions' energies are summed on it by tetrahedra, which have no smearing but converge more slowly with the k-mesh. The density, the spin and orbital moments and the elements' shares have a Gaussian smearing of 0.1 eV. The PAW data and the cutoff, of 396 eV, are the defaults of the DFT code."]}, "run_times": {"this_property": ["r²SCAN single point (16 atoms, 128 k-points, spin-polarised): 22 s on 8 vCPUs (Intel Xeon).", "NumPy and SciPy, dipolar sum over the spin density: 6 s on 8 vCPUs (Intel Xeon).", "r²SCAN single point with force-theorem magnetic anisotropy, continued from the converged state, 3 runs (16 atoms, 128 k-points, spin-polarised): from 75 s to 5.7 min (3,456-point k-mesh for the non-self-consistent bands) on 8 vCPUs (Intel Xeon), summing to 9.8 min.", "Together these used 82 vCPU-minutes."]}}